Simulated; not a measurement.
{"formula": "UPd2Sn", "space_group": "Pnma", "property": "altermagnetism and spin splitting", "method": {"name": "r²SCAN", "program": "dft", "known_error": "Its classing of a given order agreed with a second analysis for all 137 antiferromagnets in our tests, so it is as sure as the calculated order and structure."}, "notes": ["These values belong to the calculated collinear order, which may well not be the real one, and another order would have others.", "The values leave out spin–orbit coupling.", "The remaining notes are on the crystal's structure and ground state.", "A real form can lie above another if it is made at high pressure or temperature. DFT can also misrank two forms, as r²SCAN puts rutile above anatase, and hcp Co above bcc.", "A partly filled 5f shell has several states in r²SCAN, and a calculation can end in one that is up to 0.1 eV per atom above the lowest, with another gap and another ranking of the magnetic orders. In our tests, r²SCAN's volumes for metals with moments on uranium ran from 4% too small to 7% too large.", "The moments on uranium are the spins alone, without the orbital moment, which opposes the spin and is usually as large or larger. The real moments on uranium, and their order, may be quite different, and in many such metals they vanish.", "DFT can miss strong correlation in the 5f bands of uranium, so the real states at the Fermi level may be quite different.", "r²SCAN can give a metal moments that are too large, or that the real one lacks, and can choose the wrong order."], "values": {"is_altermagnet": false, "largest_spin_moment_within_a_sphere_μB": 2.31, "best_other_order_less_best_altermagnet_meV_per_magnetic_atom": -4.5}, "structure": {"cell": {"a": 8.037, "b": 4.993, "c": 8.105}, "sites": [["U", "4c", 0.1247, 0.25, 0.2218], ["Pd", "4c", 0.2915, 0.25, 0.5301], ["Pd", "4c", 0.4253, 0.25, 0.9697], ["Sn", "4c", 0.1206, 0.25, 0.8246]], "relaxed_in": "r²SCAN", "starting_structure": "a calculated one from the Materials Project"}, "ground_state": {"method": "r²SCAN", "program": "dft", "energy_above_hull_meV_per_atom": 33, "magnetic_order": "antiferromagnetic"}, "notes_on_the_results": {"notes": ["In the calculated order, spins are opposed in all of the U–U pairs at 4.04 Å and in half at 4.81 Å. The real crystal's pattern can be another.", "It isn't an altermagnet, since a translation takes one spin's atoms to the other's, which makes the two spins' bands the same at every k-point. Of the orders that were searched, the best altermagnet lies 4.5 meV per U higher. That compares the best order of each sort on the structure and k-points of the search's rougher runs, and so leaves out what each gains by relaxing.", "The remaining notes are on the crystal's structure and ground state.", "Another structure of this formula, one built by analogy with a form of PaPd₂Sn, in space group Fm-3m, lies 19 meV per atom below the crystal."]}}